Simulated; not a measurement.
{"step": "Rh(acac)(CO)2* + H* → Rh(CO)2* + Hacac*", "abbreviations": {"Hacac": "acetylacetone (enol), C5H8O2", "acac": "acetylacetonate, C5H7O2"}, "face": "Rh(100)", "about": "Part of a network of reactions for the thermal atomic layer deposition of Rh on itself. The slab was cut from the crystal at rev-vdW-DF2's lattice (a = 3.811 Å), and is 7.6 Å thick, with its lowest 60% of atoms held. In rev-vdW-DF2 its surface energy is 14% above that of the lowest face that was tried, (111). In rev-vdW-DF2's tests of this slab with Cl, CO and an adatom, a finer k-mesh than the energies' moved an energy of adsorption by up to 0.01 eV (0.6%), a wider cell (where the site was the same) by 0.007 eV (0.4%), and more held layers by 0.02 eV (1.1%), where the percentages are of those energies' mean size.", "method": "Plane-wave PAW DFT in our DFT code. rev-vdW-DF2 made the structures and vibrations, from starts that learned potentials proposed, and r²SCAN+rVV10, optB88-vdW and RPBE are single points on those structures. optB88-vdW is close kin to rev-vdW-DF2, so their agreement shows little, and RPBE has no dispersion, so it binds large fragments too weakly. A star marks what is adsorbed. Each fragment is alone in its cell on a clean face, where a film that grows is crowded and rough. Energies are electronic, with no zero-point energy unless they say so. The slab is Rh125, with its lowest 75 atoms held, in a cell of 1.82 nm² by 25 Å, with a dipole correction. Its k-mesh is 2×2 shifted for structures and 3×3 shifted for energies, which are extrapolated from a Gaussian smearing of 0.2 eV. Each energy had a search for lower electronic states. rev-vdW-DF2's also tested for a magnet, and the other methods have spin only where it found one. Wavenumbers are with the slab held still, so by the reduced mass the stretch of a bond to one of its atoms is too low, by up to about half where that atom is much the lighter. Reactants and products are each at their lowest found, and apart, from runs that aren't among those timed here. For a metal complex that any cycle doses, a whole silane, H2, O2, O3 and N2O, that is only among the forms in which it lands from the gas. Atoms count as bonded within 1.22 times the sum of their covalent radii plus 0.1 Å, and hollows of different stacking aren't told apart.", "search": "The learned potential PET-MAD began 64 scans, and refined the lowest, which it also tried at 24 other places. Another learned potential climbed from 32 copies of the lowest tops. DFT tried 1 of the lowest paths, and a lower one may exist. Moves between sites and conformers are taken to be faster than the step. One calculator jumped between all these structures, which is the likely cause of any warning on its trajectory's energy.", "known_errors": ["Against 15 barriers of small molecules on Ru, Rh, Ir and NiAl, derived from measurements (three are those of functionals that match molecular beams, one of them RPBE), the mean absolute error was 0.41 eV (46% of the mean size) in rev-vdW-DF2, 0.50 (55%) in r²SCAN+rVV10, 0.35 (39%) in optB88-vdW and 0.16 (18%) in RPBE. On average rev-vdW-DF2 put the 7 from the gas 0.56 eV (77%) too low, the 5 splittings on the surface 0.29 eV (31%) too low and the 3 recombinations 0.28 eV (22%) too high. In rev-vdW-DF2, 29 differences between them of over 0.2 eV (0.87 on average) were 58% off, and 86% had the right sign. So rev-vdW-DF2 missed our pass mark (0.2 eV and 25%, with differences under 50% off and 85% right in sign). RPBE met it. Trends between faces are barely tested. No measured case had a halogen, a precursor or a large ligand, or was on Mo or a silicide.", "In all 26 whole reactions that were checked against tabulated enthalpies (of metal halides, carbonyls and RuO₄), all four methods put the way from the gaseous precursor to the film too far uphill, by a mean 1.6 to 1.9 eV a molecule (47% to 57% of the mean size). Their spread doesn't show this error, and how it's shared among the steps is unknown.", "A random 162 steps were searched again on PET-MAD alone, about three times as hard and from another seed. In rev-vdW-DF2 its top was over 0.1 eV lower (about 14% of a typical barrier) in 24, and that much higher in 11. Only 10 of the lower ones were converged saddles that lead to the products, and those were at most 0.5 eV lower.", "As a test of the program alone, VASP made r²SCAN+rVV10 single points on the same structures for 1099 steps of smaller fragments without spin. Its barriers differed from our DFT code's by a mean 0.004 eV (0.6% of their mean size), and by at most 0.03."], "outcome": "The top is a saddle that was converged on DFT's forces, with a negative curvature along its mode. DFT relaxations from its two sides gave the structures before and after it. Those could stop at 0.05 eV/Å, so either may be a shelf and no true minimum. It's the highest point of a path of several stages, not all of which DFT followed.", "top_above_the_reactants_eV": {"rev-vdW-DF2": 1.52, "r²SCAN+rVV10": 1.67, "optB88-vdW": 1.53, "RPBE": 1.46, "range": "0.21 eV, 14% of their mean size (0.15 eV without RPBE)"}, "reaction_energy_eV": {"rev-vdW-DF2": 0.12, "r²SCAN+rVV10": 0.25, "optB88-vdW": 0.13, "RPBE": -0.11, "range": "0.36 eV, 236% of their mean size (0.13 eV without RPBE)", "signs": "differ, but only by RPBE's"}, "rates": {"about": "By transition-state theory, at kT/h over the highest in free energy of the top and the two sides, with no tunnelling, diffusion or count of equivalent paths. Where two fragments meet, a constant is per site, and is to be multiplied by both coverages. The adsorbate's atoms vibrate harmonically on a rigid slab, with imaginary modes and those under 50 cm⁻¹ raised to that, which understates the entropy of what is loosely bound.", "°C": [200, 300, 400], "forward": {"rev-vdW-DF2_zero_point_change_to_the_top_eV": -0.09, "rev-vdW-DF2_prefactor_over_the_top_at_300_°C_per_s": "3.8e+13", "log10_rate_constant_per_s": {"rev-vdW-DF2": [-1.8, 1.0, 2.9], "r²SCAN+rVV10": [-3.4, -0.4, 1.8], "optB88-vdW": [-1.9, 0.9, 2.8], "RPBE": [-1.2, 1.5, 3.3], "range": [2.2, 1.9, 1.5], "range_without_RPBE": [1.6, 1.4, 1.1]}}, "backward": {"rev-vdW-DF2_zero_point_change_to_the_top_eV": -0.21, "rev-vdW-DF2_prefactor_over_the_top_at_300_°C_per_s": "2.6e+13", "log10_rate_constant_per_s": {"rev-vdW-DF2": [0.6, 2.9, 4.6], "r²SCAN+rVV10": [0.4, 2.7, 4.4], "optB88-vdW": [0.5, 2.9, 4.6], "RPBE": [-1.3, 1.4, 3.3], "range": [1.9, 1.5, 1.3], "range_without_RPBE": [0.2, 0.2, 0.2]}}}, "in_rev-vdW-DF2": {"apart": {"Rh(acac)(CO)2*": "Rh to 4 Rh; C to 1 Rh (×4); O to 1 Rh (×2); C to 2 Rh", "H*": "H to 2 Rh", "Rh(CO)2*": "Rh to 4 Rh; C to 1 Rh (×2)", "Hacac*": "C to 1 Rh (×2); O to 1 Rh (×2); C to 2 Rh"}, "along_the_path": {"before": {"eV_against_the_top_on_the_structures_mesh": -1.08, "parting_Rh1–O15_Å": 2.07, "forming_O15–H20_Å": 2.99, "bonded": "Rh to 4 Rh; C to 1 Rh (×4); O to 2 Rh; H to 2 Rh"}, "top": {"eV_against_the_top_on_the_structures_mesh": 0.0, "parting_Rh1–O15_Å": 2.31, "forming_O15–H20_Å": 1.35, "bonded": "Rh to 4 Rh; C to 1 Rh (×5); O to 2 Rh; H to 1 Rh"}, "after": {"eV_against_the_top_on_the_structures_mesh": -0.51, "parting_Rh1–O15_Å": 2.74, "forming_O15–H20_Å": 0.98, "bonded": "Rh to 4 Rh; C to 1 Rh (×5); O to 2 Rh"}}, "at_the_top": {"bonds_to_the_slab_Å": {"Rh1–Rh(s)": [2.67, 2.7, 2.75, 2.79], "C6–Rh(s)": [2.25], "O7–Rh(s)": [2.06, 2.24], "C8–Rh(s)": [2.18], "C10–Rh(s)": [2.3], "C16–Rh(s)": [1.93], "C18–Rh(s)": [1.95], "H20–Rh(s)": [1.81]}, "own_bonds_Å": {"C2–C6": 1.52, "C6–O7": 1.37, "C6–C8": 1.46, "C8–C10": 1.44, "C10–C11": 1.51, "Rh1–O15": 2.31, "C10–O15": 1.35, "Rh1–C16": 2.04, "C16–O17": 1.18, "Rh1–C18": 2.0, "C18–O19": 1.18}, "bader_charge_e": -0.71, "bader_charges_e": {"Rh1": 0.37, "C2": 0.02, "C6": 0.49, "O7": -0.97, "C8": -0.09, "C10": 0.56, "C11": 0.02, "O15": -1.05, "C16": 0.84, "O17": -1.07, "C18": 0.82, "O19": -1.07}, "work_function_eV": {"clean": 5.37, "with_it": 5.16}, "d_band_centre_of_the_bonded_atoms_when_clean_eV": -1.69, "largest_move_of_a_slab_atom_Å": 0.18, "wavenumbers_cm-1": "1198i 32 55 68 81 89 110 131 139 153 173 193 197 202 202 228 230 276 315 340 361 371 378 383 393 399 434 459 475 544 611 759 804 827 852 883 944 975 983 996 1080 1157 1220 1282 1339 1341 1387 1392 1411 1414 1416 1791 1810 2873 2911 2943 2990 3009 3024 3042", "structure_Å": "Rh1 0.00 0.00 1.96; C2 -4.39 2.94 2.97; H3 -5.24 2.31 2.66; H4 -4.03 2.59 3.95; H5 -4.74 3.98 3.08; C6 -3.25 2.84 1.97; O7 -2.93 1.56 1.62; C8 -2.14 3.77 2.14; H9 -2.44 4.75 2.52; C10 -0.74 3.48 2.32; C11 0.14 4.55 2.91; H12 0.23 4.37 4.00; H13 -0.24 5.56 2.72; H14 1.17 4.47 2.50; O15 -0.22 2.24 2.47; C16 -1.56 -1.31 2.05; O17 -2.06 -1.59 3.07; C18 1.40 -1.43 2.07; O19 1.87 -1.85 3.07; H20 0.74 2.12 1.52; Rh(s) 1.37 -1.52 0.13; Rh(s) 1.33 1.27 0.03; Rh(s) -1.43 -1.54 0.13; Rh(s) -1.41 1.22 0.02; Rh(s) -4.00 3.84 0.10; Rh(s) -4.16 1.16 0.02; Rh(s) -1.28 3.96 0.14"}}, "notes": ["Whatever has over nine atoms other than H is in a wider cell than the rest. Each energy is taken against its own cell's clean slab."], "run_times": ["a search for a fragment's poses with the learned potential PET-MAD (144 atoms): 5,538 s on 16 vCPUs (Intel Xeon).", "a search for a step's saddles with the learned potential PET-MAD (145 atoms): 10,891 s on 16 vCPUs (Intel Xeon).", "rev-vdW-DF2 search for a saddle and its ends in our DFT code, with the learned potential PET-MAD choosing the steps (145 atoms): 1,241 s on 16 vCPUs (AMD EPYC).", "rev-vdW-DF2 relaxation of a slab in our DFT code (125 atoms): 209 s on 16 vCPUs (Intel Xeon).", "a run of our DFT code that needed more memory, 2 runs (125 to 145 atoms): 323 to 912 s each on 16 vCPUs (AMD EPYC, Intel Xeon).", "rev-vdW-DF2 single point on a slab in our DFT code, with a search for lower electronic states, 2 runs (125 to 145 atoms): 886 to 1,073 s each on 32 vCPUs (Intel Xeon).", "r²SCAN+rVV10 single point on a slab in our DFT code, with a search for lower electronic states, 2 runs (125 to 145 atoms): 433 to 561 s each on 16 vCPUs (AMD EPYC, Intel Xeon).", "optB88-vdW single point on a slab in our DFT code, with a search for lower electronic states, 2 runs (125 to 145 atoms): 151 to 264 s each on 16 vCPUs (AMD EPYC, Intel Xeon).", "RPBE single point on a slab in our DFT code, with a search for lower electronic states, 2 runs (125 to 145 atoms): 201 to 285 s each on 16 vCPUs (Intel Xeon).", "rev-vdW-DF2 single point on a slab in our DFT code, with a search for lower electronic states (125 atoms): 210 s on 16 vCPUs (Intel Xeon).", "searches for saddles and their ends with a learned potential, and not DFT (145 atoms): 31 s on one shared H100.", "rev-vdW-DF2 force constants of an adsorbate by finite differences in our DFT code, 4 runs (145 atoms): 1,696 to 2,530 s each on 16 vCPUs (AMD EPYC, Intel Xeon)."]}